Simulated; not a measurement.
{"series": "cyclo[C(CH3)CH2CH2CH2CH]*, on the clean faces of conductors", "what_changes": "the face", "about": "These values are gathered from the members' own records, and the series may have further members that aren't given here. A pair of members is compared in the methods that have both. The methods disagree on it if two put it in opposite orders, each by more than any stated margin, and it's otherwise too close to tell if one is within that margin. Signs are counted likewise. A percentage is null where the mean size is within the margin. Agreement between methods doesn't show that they're right.", "quantities": [{"quantity": "the energy of cyclo[C(CH3)CH2CH2CH2CH](g) → cyclo[C(CH3)CH2CH2CH2CH]*, in eV", "methods_and_checks": ["Plane-wave PAW DFT. rev-vdW-DF2 made the structures and vibrations, from starts that learned potentials proposed, and r²SCAN+rVV10, optB88-vdW and RPBE are single points on those structures. optB88-vdW is close kin to rev-vdW-DF2, so their agreement shows little, and RPBE has no dispersion, so it binds large fragments too weakly. A star marks what is adsorbed. Each fragment is alone in its cell on a clean face, where a film that grows is crowded and rough. Energies are electronic, with no zero-point energy unless they say so. Against 9 binding energies of H, O and small molecules on Ru, Rh and Ir, derived from measurements, the mean absolute error was 0.33 eV (29% of the mean size) in rev-vdW-DF2, 0.49 (43%) in r²SCAN+rVV10, 0.33 (29%) in optB88-vdW and 0.29 (25%) in RPBE. In rev-vdW-DF2, all of them were too strong. RPBE's error is mostly that of NH₃ and two alkanes, which it binds too weakly or not at all. In rev-vdW-DF2, 7 differences between them of over 0.2 eV (0.61 on average) were 25% off, and 100% had the right sign. So rev-vdW-DF2 missed our pass mark (0.2 eV and 25%, with differences under 50% off and 85% right in sign). Trends between faces are barely tested. No measured case had a halogen, a precursor or a large ligand, or was on Mo or a compound."], "members": [{"member": "Al₃Sc(111)", "rev-vdW-DF2": -0.66, "r²SCAN+rVV10": -0.68, "optB88-vdW": -0.73, "RPBE": 0.19}, {"member": "D0₂₃-ZrAl₃(110)", "rev-vdW-DF2": -0.9, "r²SCAN+rVV10": -0.85, "optB88-vdW": -0.98, "RPBE": 0.15}, {"member": "HfN(100)", "rev-vdW-DF2": -1.02, "r²SCAN+rVV10": -1.51, "optB88-vdW": -1.25, "RPBE": 0.14}, {"member": "HfSi(210)", "rev-vdW-DF2": -0.93, "r²SCAN+rVV10": -1.0, "optB88-vdW": -1.01, "RPBE": 0.13}, {"member": "Ir(100)", "rev-vdW-DF2": -1.79, "r²SCAN+rVV10": -2.13, "optB88-vdW": -1.75, "RPBE": -0.21}, {"member": "Ir(111)", "rev-vdW-DF2": -1.43, "r²SCAN+rVV10": -1.75, "optB88-vdW": -1.41, "RPBE": 0.21}, {"member": "Ir(211)", "rev-vdW-DF2": -2.24, "r²SCAN+rVV10": -2.64, "optB88-vdW": -2.19, "RPBE": -0.86}, {"member": "Pt(111)", "rev-vdW-DF2": -1.58, "r²SCAN+rVV10": -1.95, "optB88-vdW": -1.6, "RPBE": -0.01}, {"member": "PtSi(011)", "rev-vdW-DF2": -1.78, "r²SCAN+rVV10": -2.1, "optB88-vdW": -1.81, "RPBE": -0.64}, {"member": "Ru(0001)", "rev-vdW-DF2": -1.52, "r²SCAN+rVV10": -1.89, "optB88-vdW": -1.4, "RPBE": 0.22}, {"member": "ScSi(010)", "rev-vdW-DF2": -0.87, "r²SCAN+rVV10": -0.92, "optB88-vdW": -0.96, "RPBE": 0.15}, {"member": "ZrSi₂(021)", "rev-vdW-DF2": -1.07, "r²SCAN+rVV10": -1.24, "optB88-vdW": -1.07, "RPBE": 0.25}], "agreement": {"margin": 0.05, "all methods but RPBE": {"on_each_member's_sign": {"agree": 12, "disagree": 0}, "on_each_pair's_order": {"agree": 60, "disagree": 0, "too_close_to_tell": 6}}, "all methods": {"on_each_member's_sign": {"agree": 3, "disagree": 8, "too_close_to_tell": 1}, "on_each_pair's_order": {"agree": 38, "disagree": 12, "too_close_to_tell": 16}}, "r²SCAN+rVV10 against rev-vdW-DF2": {"on_each_member's_sign": {"agree": 12, "disagree": 0}, "on_each_pair's_order": {"agree": 62, "disagree": 0, "too_close_to_tell": 4}, "mean_difference": -0.239, "mean_absolute_difference_as_percent_of_the_mean_size": 18.8, "mean_absolute_difference_in_changes_between_members_as_percent_of_their_mean_size": 36.9}, "optB88-vdW against rev-vdW-DF2": {"on_each_member's_sign": {"agree": 12, "disagree": 0}, "on_each_pair's_order": {"agree": 60, "disagree": 0, "too_close_to_tell": 6}, "mean_difference": -0.0308, "mean_absolute_difference_as_percent_of_the_mean_size": 5.3, "mean_absolute_difference_in_changes_between_members_as_percent_of_their_mean_size": 18.1}, "RPBE against rev-vdW-DF2": {"on_each_member's_sign": {"agree": 3, "disagree": 8, "too_close_to_tell": 1}, "on_each_pair's_order": {"agree": 38, "disagree": 12, "too_close_to_tell": 16}, "mean_difference": 1.29, "mean_absolute_difference_as_percent_of_the_mean_size": 98.2, "mean_absolute_difference_in_changes_between_members_as_percent_of_their_mean_size": 61.0}}}]}